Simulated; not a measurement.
{"reaction": "[Zn(OiPr)2]2 → 2 Zn(OiPr)2", "what": "Splitting the dimer of diisopropoxozinc, in the gas", "ligands": {"OiPr": "isopropoxo"}, "about": "Each species is calculated as one uncharged molecule in vacuum, in its lowest form found, whatever its form in a real solid, liquid or vapour. Molecules are chosen to fill series, and some have never been made.", "series": ["Splitting the dimer of M(OiPr)2, in the gas", "Splitting the dimer of Zn(OiPr)Z, in the gas", "Splitting the dimer of ZnZ2, in the gas"], "method": {"program": "The DFT code, in Gaussian basis sets, with all electrons and scalar relativity (X2C).", "structures": "Shapes, conformers and spins were searched with the learned potential OrbMol-v2. The lowest few of each spin were then relaxed in PBE0-D3(BJ), which also gave the harmonic vibrations. That used x2c-TZVPPall on C and H, and the energies' basis on other atoms.", "energies": "Single points on those structures, each with a search for lower electronic states, in x2c-TZVPPall (quadruple zeta from K on) with added diffuse functions, and with no counterpoise correction. Open shells are unrestricted, and so is a singlet where that lowers it. Each species has the spin that is lowest in ωB97M-V, which is the main method. ωB97M(2) is a double hybrid.", "thermal_terms": "An ideal gas at 1 bar, of rigid rotors with PBE0-D3(BJ)'s unscaled harmonic vibrations. The entropy of modes under about 100 cm⁻¹ is damped by Grimme's formula. Only one conformer counts, so entropies and free energies of floppy molecules are rough. All the methods share these terms, and the spin–orbit shift.", "charges_and_bond_orders": "Intrinsic charges and spin populations come from the DFT code's own form of intrinsic atomic orbitals, and bond orders are Wiberg–Mayer indices in similar orbitals.", "spin_orbit_coupling": "Only degenerate radicals' first-order lowering is counted, from their PBE0 orbitals, or for a free atom from the DFT code's built-in PBE atom."}, "check_against_measurements": "This reaction counts as unchecked, as the check had too few cases like it. On 20 measured enthalpies of splitting dimers (halides of Li, Na, K, Al, Ga, In, Sn and Fe, and Al2Me6), ωB97M-V is off by a mean of 5 kJ/mol (3.1%), and passes the marks that were set beforehand.", "check_of_the_search": "Of 139 random reactions that were searched again, with 2.5 times the effort and other random starts, 0 of 263 species and 2 of 32 saddles came out over 4 kJ/mol lower. The largest fall in a barrier was 41 kJ/mol (13%). The reaction enthalpies moved by a mean of 0.1 kJ/mol (0.04%). That leaves out 1 whose repeat hadn't ended.", "products_less_reactants": {"enthalpy_at_298_K_kJ_per_mol": {"ωB97M-V": 178.9, "PBE0-D3(BJ)": 170.8, "r²SCAN-D4": 169.3, "ωB97M(2)": 178.6}, "agreement": "The 4 values agree on its sign. They span 10 kJ/mol, or 5% of ωB97M-V's.", "its_parts_kJ_per_mol": {"ωB97M-V electronic energy": 185.1, "spin–orbit shift": 0.0, "PBE0-D3(BJ) zero-point energy": -4.6, "heating to 298 K": -1.6}, "PBE0-D3(BJ)_entropy_at_298_K_J_per_mol_K": 201, "ωB97M-V_Gibbs_energy_at_1_bar_kJ_per_mol": {"298 K": 119, "500 K": 76, "700 K": 32}, "D3(BJ)_dispersion's_part_of_PBE0's_value_kJ_per_mol": 26.6}, "ceilings_on_the_rate": {"method": "A rough ceiling, as no path was searched: the equilibrium constant, times the rate at which the two products would rejoin if every collision of hard spheres 5 Å across did so, and at most kT/h. A barrier to rejoining, a change of spin or the need to line up makes the real rate lower, perhaps by powers of ten. It's the forward rate alone, in the high-pressure limit, so a small molecule at a reactor's pressure can be far slower, and a surface far faster. The rates aren't checked against measurements, and an error of 10 kJ/mol changes one 8-fold at 300 °C. The methods share their entropies, whose error can be tenfold too, and isn't in the spread.", "200 °C": {"log10_of_the_rate_per_s": {"ωB97M-V": 0.3, "PBE0-D3(BJ)": 1.2, "r²SCAN-D4": 1.4, "ωB97M(2)": 0.4}, "spread_across_methods_in_powers_of_ten": 1.1, "in_ωB97M-V": {"set_by": "the products' parting", "ΔH_kJ_per_mol": 176, "log10_of_the_prefactor_of_exp(−ΔH/RT)_per_s": 19.8}}, "300 °C": {"log10_of_the_rate_per_s": {"ωB97M-V": 3.8, "PBE0-D3(BJ)": 4.6, "r²SCAN-D4": 4.7, "ωB97M(2)": 3.8}, "spread_across_methods_in_powers_of_ten": 0.9, "in_ωB97M-V": {"set_by": "the products' parting", "ΔH_kJ_per_mol": 174, "log10_of_the_prefactor_of_exp(−ΔH/RT)_per_s": 19.7}}, "400 °C": {"log10_of_the_rate_per_s": {"ωB97M-V": 6.3, "PBE0-D3(BJ)": 6.9, "r²SCAN-D4": 7.0, "ωB97M(2)": 6.3}, "spread_across_methods_in_powers_of_ten": 0.7, "in_ωB97M-V": {"set_by": "the products' parting", "ΔH_kJ_per_mol": 173, "log10_of_the_prefactor_of_exp(−ΔH/RT)_per_s": 19.7}}}, "species": [{"species": "[Zn(OiPr)2]2", "name": "diisopropoxozinc dimer", "formula": "C12H28O4Zn2", "spin": "singlet", "starts_relaxed": {"by the learned potential": 84, "by DFT, until clearly higher": 2}, "in_PBE0-D3(BJ)": {"bonds_to_the_centre": [{"ligand": "OiPr", "count": 2, "binds": "bridging", "distances_Å": {"Zn–O": [1.916, 1.936]}, "sum_of_those_bonds'_orders": 0.49, "ligand's_intrinsic_charge_e": -0.74}, {"ligand": "OiPr", "count": 2, "distances_Å": {"Zn–O": 1.794}, "bond_order": 0.46, "relaxed_force_constant_N_per_m": 312, "ligand's_intrinsic_charge_e": -0.72}], "angles_degrees": {"O–Zn–O": [82, 131, 147]}, "distance_between_the_centres_Å": 2.894, "bond_order_between_the_centres": 0.0, "centre's_charge_e": {"intrinsic": 1.46, "Bader": 1.28}, "dipole_moment_D": 0.2, "highest_filled_level_eV": -6.96, "orbital_gap_eV": 6.34, "zero_point_energy_kJ_per_mol": 1030.7, "entropy_at_298_K_J_per_mol_K": 725, "strongest_harmonic_infrared_bands_[cm⁻¹,km/mol]": [[625, 210], [1004, 338], [1156, 192], [1196, 374], [3100, 200]], "atoms_Å": "Zn 0.000 0.000 0.000; C -3.132 -1.058 -0.615; C -2.613 0.063 -1.491; C -3.076 1.423 -1.009; O -1.197 0.012 -1.522; H -2.794 -2.025 -0.991; H -4.223 -1.060 -0.591; H -2.768 -0.938 0.409; H -2.972 -0.092 -2.516; H -4.166 1.494 -1.021; H -2.676 2.217 -1.643; H -2.736 1.594 0.017; C 1.409 1.116 2.747; C 0.714 -0.234 2.687; C 1.707 -1.353 2.426; O -0.325 -0.239 1.748; H 2.158 1.152 3.542; H 0.681 1.910 2.919; H 1.922 1.319 1.799; H 0.247 -0.418 3.666; H 2.475 -1.405 3.201; H 1.193 -2.314 2.380; H 2.214 -1.191 1.466; Zn 0.082 0.562 -2.838; C 2.709 2.292 -1.224; C 2.655 0.779 -1.294; C 3.411 0.238 -2.489; O 1.309 0.340 -1.356; H 2.143 2.662 -0.366; H 3.738 2.645 -1.131; H 2.283 2.725 -2.133; H 3.096 0.366 -0.378; H 4.460 0.539 -2.456; H 3.366 -0.852 -2.509; H 2.975 0.620 -3.417; C -1.308 -0.222 -5.682; C -0.678 1.142 -5.459; C -1.721 2.171 -5.056; O 0.370 1.079 -4.531; H -2.072 -0.195 -6.464; H -0.547 -0.951 -5.965; H -1.789 -0.571 -4.760; H -0.230 1.468 -6.409; H -2.491 2.289 -5.823; H -1.251 3.140 -4.884; H -2.219 1.860 -4.130"}}, {"species": "Zn(OiPr)2", "name": "diisopropoxozinc", "formula": "C6H14O2Zn", "spin": "singlet", "starts_relaxed": {"by the learned potential": 36, "by DFT, until clearly higher": 3}, "in_PBE0-D3(BJ)": {"bonds_to_the_centre": [{"ligand": "OiPr", "count": 2, "distances_Å": {"Zn–O": 1.759}, "bond_order": 0.48, "relaxed_force_constant_N_per_m": 352, "ligand's_intrinsic_charge_e": -0.7}], "angles_degrees": {"O–Zn–O": [174]}, "centre's_charge_e": {"intrinsic": 1.4, "Bader": 1.21}, "dipole_moment_D": 1.53, "highest_filled_level_eV": -7.41, "orbital_gap_eV": 6.8, "zero_point_energy_kJ_per_mol": 513.1, "entropy_at_298_K_J_per_mol_K": 463, "strongest_harmonic_infrared_bands_[cm⁻¹,km/mol]": [[1010, 136], [1193, 232], [3023, 99], [3103, 161], [3133, 79]], "atoms_Å": "Zn 0.000 0.000 0.000; C 0.075 -2.822 -1.668; C 0.596 -1.517 -2.243; C -0.447 -0.834 -3.109; O 1.068 -0.661 -1.232; H 0.833 -3.289 -1.038; H -0.816 -2.637 -1.056; H -0.205 -3.525 -2.456; H 1.469 -1.743 -2.871; H -1.348 -0.623 -2.521; H -0.061 0.110 -3.497; H -0.743 -1.462 -3.953; C -0.759 3.013 1.053; C -1.665 1.815 1.273; C -2.742 1.727 0.208; O -0.926 0.621 1.361; H 0.017 3.049 1.818; H -0.272 2.945 0.072; H -1.319 3.951 1.080; H -2.156 1.932 2.249; H -3.370 0.850 0.372; H -3.379 2.614 0.205; H -2.286 1.644 -0.786"}}], "notes_on_the_results": {"remarks": ["The dimer is bridged by 2 OiPr."]}, "run_times": ["search over shapes, conformers and spins, with the learned potential OrbMol-v2, 2 runs (23 to 46 atoms): 160 to 777 s each on 4 vCPUs (AMD EPYC).", "PBE0-D3(BJ) relaxations and vibrations, in the DFT code (46 atoms): 717 s on 32 vCPUs (AMD EPYC).", "single points in four functionals, with PBE0's charges and bond orders, in the DFT code (46 atoms): 306 s on 32 vCPUs (AMD EPYC).", "PBE0-D3(BJ) relaxations and vibrations, in the DFT code (23 atoms): 358 s on 8 vCPUs (AMD EPYC).", "single points in four functionals, with PBE0's charges and bond orders, in the DFT code (23 atoms): 170 s on 8 vCPUs (AMD EPYC)."]}